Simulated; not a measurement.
{"formula": "RuI2Br", "space_group": "Amm2", "property": "band gap", "method": {"name": "HSE06, without phonons or spin–orbit coupling, but for the values that name the coupling", "program": "dft", "known_error": "In our tests on 13 compounds of Ru, Rh or Os without moments, to which it gave under 2.3 eV, HSE06's gap was always wider than the measured one, by 0.35 eV on average."}, "notes": ["HSE06's band edges were sought on its k-mesh, at points where the ground state's bands lie at or near their edges, and where its own levels pointed to a narrower gap. So a place that symmetry doesn't fix is usually taken from those bands, and is only rough.", "The change that spin–orbit coupling makes to the gap is from HSE06 made self-consistent with it.", "Coordinates of k are in the reciprocal axes of the conventional cell."], "caution": "The crystal's structure or ground state is in some doubt; see the notes after the results.", "structure": {"cell": {"a": 6.085, "b": 11.773, "c": 6.904}, "sites": [["Ru", "4c", 0.278, 0, 0], ["I", "2a", 0, 0, 0.3092], ["I", "2b", 0.5, 0, 0.6707], ["I", "4d", 0, 0.1559, 0.851], ["Br", "4e", 0.5, 0.1548, 0.1514]], "relaxed_in": "r²SCAN+rVV10", "starting_structure": "a calculated one from the Open Quantum Materials Database"}, "values": {"band_gap_eV": 0.87, "gap_type": "indirect, but nearly direct", "valence_top_at": "near k = (0, 0.5, 0)", "conduction_bottom_at": "zone-boundary point k = (0.5, 0, 0)", "least_direct_gap_eV": 0.88, "least_direct_gap_at": "zone-boundary point k = (0.5, 0, 0)", "band_gap_with_spin_orbit_eV": 0.81, "gap_type_with_spin_orbit": "direct, or nearly so", "least_direct_gap_with_spin_orbit_eV": 0.81}, "ground_state": {"method": "r²SCAN+rVV10", "program": "dft", "energy_above_hull_meV_per_atom": 7, "band_gap_eV": 0.0, "band_gap_with_spin_orbit_eV": 0.0, "magnetic_order": "none"}, "notes_on_the_results": {"notes": ["The structure was relaxed as a metal's, since r²SCAN+rVV10 leaves it no gap.", "The remaining notes are on the crystal's structure and ground state.", "The ground state's bands, in r²SCAN+rVV10, touch or overlap only slightly, and that functional can close a real gap.", "Spin–orbit coupling takes the ground state's density of states at the Fermi level from 0.14 to 0.07 per eV per atom."]}, "run_times": {"this_property": ["HSE06 single point with band energies, 6 runs (8 atoms): from 18 s (64 k-points, bands at 1 k-point) to 56 s (48 k-points, bands at 4 k-points) on 16 vCPUs, summing to 3.1 min.", "HSE06 single point, 3 runs (8 atoms): from 10 s (36 k-points) to 24 s (64 k-points) on 16 vCPUs, summing to 50 s.", "HSE06+SOC single point with band energies, 2 runs (8 atoms, 48 k-points): 3.0 min (bands at 2 k-points) and 6.0 min (bands at 4 k-points) on 32 vCPUs (Intel Xeon).", "Together these used 5.9 vCPU-hours."]}}